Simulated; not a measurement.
{"formula": "RbK2AlSb2", "space_group": "Ibam", "property": "Mössbauer parameters", "of": {"nucleus": "121Sb"}, "method": {"name": "r²SCAN+rVV10", "program": "dft", "known_error": "In our tests its isomer shifts missed 16 measured ones by 0.5 mm/s on average, and its quadrupole couplings missed 83 measured ones of various elements, three of them Sb's, by 10% in the median."}, "notes": ["The parameters are for atoms at rest. Velocities are for the γ ray of 37.13 keV. The coupling is eQVzz, for the ground level's tabulated quadrupole moment Q of −543 mb (Stone, IAEA, INDC(NDS)-0833, 2021).", "The isomer shift is against InSb, from the density at the nucleus by a straight line that is fitted to the measured shifts of 16 sites. In our tests that line put InSb itself at +0.47 mm/s, and not at zero. How well it ranks similar crystals hasn't been tested.", "Spin–orbit coupling is left out, which can move the gradients at and beside Sb. In our tests it moved some heavy elements' by next to nothing, and Bi's in Bi₂Se₃ by over half.", "The remaining notes are on the crystal's structure and ground state.", "Without spin–orbit coupling, a narrow gap in r²SCAN+rVV10 of a compound of Sb, Te, Hg or Tl can be too wide as well as too narrow."], "values": {"sites": {"Sb": {"isomer_shift_mm_per_s": 0.89, "quadrupole_coupling_mm_per_s": 7.07, "Vzz_1e21_V_per_m2": -16.1, "asymmetry": 0.38, "Vzz_axis": "at 88° to its shortest bond (to Al)"}}}, "structure": {"cell": {"a": 8.91, "b": 14.477, "c": 7.158}, "sites": [["Rb", "4a", 0, 0, 0.25], ["K", "8j", 0.1825, 0.3215, 0], ["Al", "4b", 0.5, 0, 0.25], ["Sb", "8j", 0.1775, 0.5938, 0]], "relaxed_in": "r²SCAN+rVV10", "starting_structure": "a calculated one from the Open Quantum Materials Database"}, "ground_state": {"method": "r²SCAN+rVV10", "program": "dft", "energy_above_hull_meV_per_atom": 19, "magnetic_order": "none"}, "notes_on_the_results": {"notes": ["By Löwdin's projections, Sb's valence shell holds 1.62 s and 4.30 p electrons, of which the p orbital along the axis of Vzz holds 1.65 electrons, and the two across it 1.32 each on average. These counts move charge from anions to cations, so they compare only between sites with like neighbours, and to about 0.03 electron. In our tests such counts followed large changes of a gradient, but not always those of about 10%. In a few test crystals an s electron was worth about −19 mm/s of shift, and a p electron +1."]}, "run_times": {"this_property": ["r²SCAN+rVV10 single point with electric field gradients (12 atoms, 96 k-points): 25 s on 4 vCPUs (Intel Xeon).", "r²SCAN+rVV10 single point (12 atoms, 96 k-points): 52 s on 4 vCPUs (Intel Xeon).", "Together these used 5.1 vCPU-minutes."]}}